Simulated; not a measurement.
{"series": "Guests put into the same voids of amorphous Ta₇₅Si₂₅, in which only the guest changes", "guest": "Ta", "host": "amorphous Ta₇₅Si₂₅", "what": "One extra Ta atom, put in turn into each cell's roomiest void and the roomiest that lies 4.5 Å or more from that, and the lowest way that was found out of the place in which it comes to rest. That can be the site of a host atom, which it has pushed away. These are single hops, often uphill or with neighbours moving too, and not a path across the film.", "method": "Plane-wave PAW DFT in our DFT code, in neutral cells at the host's own lattice, with a Gaussian smearing of 0.1 eV and no vibrational terms. r²SCAN relaxed the atoms to about 0.025 eV/Å, and ran climbing-image elastic bands to 0.06, at the one k-point (¼, ¼, ¼) and without the program's default test that a top has only one unstable direction. Its energies are single points with a search for lower electronic states, on a shifted 2×2×2 mesh, with a smooth cutoff centred on 510 eV, and are extrapolated to no smearing. PBEsol and RPBE have the same structures, scaled to the host's volume in that functional, with no relaxation or search of their own, so a very low barrier can come out negative. They start from r²SCAN's state, or for a foreign guest from V to Ni afresh, with a moment on it.", "search": "The learned potential PET-MAD-S 1.6 let the guest fall, up to six times, to any lower state that it found within 2 Å or behind a barrier under 0.3 eV. It then pulled it in up to 16 directions until it rested in a well 2 Å or more away, and relaxed up to six of those paths. r²SCAN ran up to four of the lowest. From r²SCAN's start, another learned potential then made bands to up to 32 points around the guest, and r²SCAN ran up to three of the lowest. Where r²SCAN met a lower start, both searches proposed again from there, for up to six rounds in all. r²SCAN's lowest band from the last start that moves the guest 1.8 Å or more is given, with any that ends in a well preferred. In 1 of the voids a like guest's result pointed to a much lower path or site, so its path, or its whole structure with this guest in its place, was tried too, with more rounds from any lower start. ", "definitions": "The solution energy is the cell's with the guest, less the host's and that of an atom of the guest's element. Where the host relaxed to a lower state once the guest was taken out, that state is the reference (host_settled_by_eV). The barrier is the path's top over its start, and the top over the element is the sum of those two. Any settling of the glass along the path counts in its top and end. An element's reference is its crystal, relaxed in each functional: body-centred cubic Ta. A rate is (kT/h) exp(−barrier/kT), with that prefactor assumed, for a guest that is already at the start. It ignores the hop back, and so is no rate of diffusion. Neighbours lie within 0.45 Å of the sum of the two covalent radii. Charges and volumes are Bader's, and are null where the program warned of unstable basins at or beside the guest, and for Be, whose charges proved erratic. Moments are Hirshfeld's, and in a host that is otherwise no magnet a small one on the cell alone may be an artefact. atoms_near lists those within 3.6 Å of the guest, by their x, y and z from it in Å. band is at the one k-point, and gives each image's distance of the guest from its start in Å, and its energy in eV. Of the other bands, an unfinished one was usually stopped as too high, so its top is no saddle, and one to no well ends under 0.05 eV below its top. band's_warnings are the program's own codes. estimated_change_at_a_relaxed_volume_eV comes from the pressures and the bulk modulus, and isn't included in any value.", "lab_check": "This missed its check. It rests on three loose measurements of Cu's activation energy, with a mark of 25% on average. The last probably includes the energy of solution, and our mean top over the element is 58% under it. We found no value that we could use for amorphous Ta–N, Ta–Si–N, Ti–Si–N, W–N or a carbide. In 32 scored cases in metallic glasses the same barrier was on average 53% off, and too low in all. So these single hops' barriers and rates shouldn't be taken for those of long-range diffusion. No solution energy was checked.", "known_errors": "Sites differ, so in nitrides and carbides a case's mean solution energy has a standard error of about 0.24 eV (34% of its typical size), and its mean barrier one of 0.23 eV (18%). In other hosts those are 0.16 eV (26%) and 0.18 eV (16%). A missed path leaves a barrier too high, and a missed site leaves a solution energy too high and usually its barrier too low. A settling of the glass that no run exposed counts as binding, and leaves a solution energy too low. The later rounds of the search lowered the first round's top by over 0.1 eV in 161 of 791 voids. In 5% of hops the motion across the top is chiefly the host's, so the barrier of the guest's own step may differ. In 15 cases, a search twice as hard from another seed moved 90 solution energies by a mean of 0.24 eV (31% of their mean size): 22 down and 14 up by over 0.1 eV, and at worst by 2.0. It moved 88 barriers by a mean of 0.29 eV (22% of their mean size): 22 down and 24 up by over 0.1 eV, and at worst by 2.5. It moved those 15 cases' mean barriers by a mean of 0.16 eV (12% of their mean size). Going from the one k-point to the mesh moved 1309 barriers of voids and vacancies by a mean of 0.05 eV (5% of their mean size), and a 3×3×3 mesh then moved 16 voids' barriers by a mean of 0.02 eV (1% of their mean size). VASP's r²SCAN, on the same structures, differed from 23 barriers by a mean of 0.005 eV (0.5% of their mean size). The test of a top's order left 13 voids' barriers unchanged, 12 of them in metallic glasses. Three more, in trial cells of nitrides, gave no comparison, as the repeat found a lower start. No larger cell was tried.", "the_host": {"cells": "3 periodic cells with no surface, chosen from four or five for a low energy and no strong Bragg peak, though so small a cell can be partly ordered or demixed. Learned potentials quenched them from the melt (NEP89, under 1 GPa, at about 4 and 60 K/ps). The learned PET-MAD-S 1.6 annealed each briefly and kept whichever of 770 or more local disturbances, swaps of unlike atoms among them, lowered it, and r²SCAN relaxed it to about zero stress. Such a glass can still settle further, and a deposited film can be more porous, less pure or crystalline.", "atoms_in_a_cell": {"Si": 25, "Ta": 75}, "in_r²SCAN_without_spin": {"density_g_cm3": 13.92, "one_cell's_rough_bulk_modulus_GPa": 210, "states_at_the_Fermi_level_per_eV_and_atom": 0.59, "mean_Bader_charges_e": {"Si": -1.31, "Ta": 0.44}}}, "over_the_voids": {"solution_energy_eV": {"count": 6, "mean": {"r²SCAN": 1.5, "PBEsol": 1.47, "RPBE": 1.43}, "r²SCAN's_range": [1.16, 1.85], "r²SCAN's_standard_error": 0.12, "methods'_agreement_beyond_0.05_eV": {"on_each_member's_sign": {"agree": 6, "disagree": 0}, "on_each_pair's_order": {"agree": 12, "disagree": 0, "too_close_to_tell": 3}}}, "barrier_eV": {"count": 6, "mean": {"r²SCAN": 1.63, "PBEsol": 1.56, "RPBE": 1.51}, "r²SCAN's_range": [1.16, 2.47], "r²SCAN's_standard_error": 0.2, "methods'_agreement_beyond_0.05_eV": {"on_each_member's_sign": {"agree": 6, "disagree": 0}, "on_each_pair's_order": {"agree": 14, "disagree": 0, "too_close_to_tell": 1}}}, "top_over_the_element_eV": {"count": 6, "mean": {"r²SCAN": 3.13, "PBEsol": 3.02, "RPBE": 2.94}, "r²SCAN's_range": [2.44, 4.0], "r²SCAN's_standard_error": 0.22, "methods'_agreement_beyond_0.05_eV": {"on_each_member's_sign": {"agree": 6, "disagree": 0}, "on_each_pair's_order": {"agree": 13, "disagree": 1, "too_close_to_tell": 1}}}}, "voids": [{"cell": 1, "doubts": ["Some of these results are doubtful; see the notes after them."], "solution_energy_eV": {"r²SCAN": 1.85, "PBEsol": 1.82, "RPBE": 1.76}, "barrier_eV": {"r²SCAN": 1.16, "PBEsol": 0.94, "RPBE": 1.0}, "top_over_the_element_eV": {"r²SCAN": 3.01, "PBEsol": 2.76, "RPBE": 2.75}, "end_over_start_eV": {"r²SCAN": -0.02, "PBEsol": -0.11, "RPBE": -0.11}, "log10_of_the_hop's_rate_per_s": {"100 °C": {"r²SCAN": -2.8, "PBEsol": 0.2, "RPBE": -0.6, "spread": 3.0}, "400 °C": {"r²SCAN": 4.5, "PBEsol": 6.1, "RPBE": 5.7, "spread": 1.6}}, "in_r²SCAN": {"start's_distance_from_the_void_Å": 1.4, "at_the_start": {"neighbours": {"Si": {"count": 3, "shortest_Å": 2.49, "mean_Å": 2.81}, "Ta": {"count": 11, "shortest_Å": 2.62, "mean_Å": 3.09}}, "charge_e": 0.11, "volume_Å³": 17.0, "moment_μB": 0.0, "atoms_near": "Si -0.68 1.36 -1.97; Ta -0.34 2.48 0.77; Ta 1.97 -1.29 1.16; Ta -0.06 -2.52 -0.83; Si 2.25 1.45 0.86; Ta -1.10 -1.80 1.86; Ta 1.13 -0.51 -2.65; Ta -2.83 0.88 -0.20; Si -2.45 -1.90 -0.42; Ta 0.93 1.16 2.97; Ta 1.68 2.46 -1.49; Ta -1.73 -0.87 -2.81; Ta -1.93 0.84 2.85"}, "host_atoms_displaced_over_1_Å_at_the_start": {"Ta": 1}, "rise_in_the_cell's_pressure_on_insertion_GPa": 2.51, "estimated_change_at_a_relaxed_volume_eV": {"solution_energy": -0.16, "barrier": -0.01}, "at_the_top": {"neighbours": {"Si": {"count": 2, "shortest_Å": 2.74, "mean_Å": 2.97}, "Ta": {"count": 10, "shortest_Å": 2.59, "mean_Å": 2.94}}, "charge_e": -0.06, "volume_Å³": 18.0, "moment_μB": 0.0, "atoms_near": "Ta -0.92 1.73 1.69; Ta -0.32 -2.58 0.14; Ta 0.86 2.46 -0.52; Si -1.56 -1.21 -1.89; Ta 2.75 -0.38 -0.35; Ta 0.89 -1.58 -2.24; Ta -1.90 1.44 -1.63; Ta 0.87 -0.32 2.99; Ta -3.11 -0.46 0.08; Si 0.58 1.25 -2.90; Ta -1.69 -1.05 2.67; Ta 2.15 1.92 1.84; Si 2.05 -2.37 1.61"}, "moving_most_across_the_top": "Ta, 2.6 Å from the guest", "at_the_end": {"neighbours": {"Si": {"count": 2, "shortest_Å": 2.71, "mean_Å": 2.8}, "Ta": {"count": 11, "shortest_Å": 2.64, "mean_Å": 3.03}}, "charge_e": 0.22, "volume_Å³": 17.3, "moment_μB": 0.0}, "jump_Å": 2.35, "neighbours_left_behind": 6, "other_atoms_that_moved_over_1_Å": ["Ta 2.1", "Ta 1.7", "Ta 1.4", "Si 1.0"], "band": [[0.0, 0.0], [0.1, -0.05], [0.6, 0.48], [1.3, 0.99], [1.7, 0.98], [1.8, 1.21], [2.0, 0.7], [2.2, -0.37], [2.3, -0.57], [2.3, 0.04], [2.4, -0.04]], "band's_warnings": ["neb_end_point"], "other_bands'_tops_eV": ["1.43 (unfinished)", "1.47 (unfinished)", "1.47 (unfinished)", "1.56 (unfinished)", "1.82 (unfinished)"], "moved_with_spin": false, "rise_in_the_cell's_pressure_from_start_to_top_GPa": 0.09}, "notes_on_the_results": {"doubts": ["Between its ends the band dips 0.5 eV below both, so the barrier isn't that of leaving the lowest state on the way."]}}, {"cell": 1, "solution_energy_eV": {"r²SCAN": 1.41, "PBEsol": 1.39, "RPBE": 1.29}, "barrier_eV": {"r²SCAN": 1.91, "PBEsol": 1.73, "RPBE": 1.82}, "top_over_the_element_eV": {"r²SCAN": 3.33, "PBEsol": 3.12, "RPBE": 3.12}, "end_over_start_eV": {"r²SCAN": 0.3, "PBEsol": 0.22, "RPBE": 0.33}, "log10_of_the_hop's_rate_per_s": {"100 °C": {"r²SCAN": -12.9, "PBEsol": -10.5, "RPBE": -11.7, "spread": 2.4}, "400 °C": {"r²SCAN": -1.2, "PBEsol": 0.2, "RPBE": -0.5, "spread": 1.4}}, "in_r²SCAN": {"start's_distance_from_the_void_Å": 0.7, "at_the_start": {"neighbours": {"Si": {"count": 5, "shortest_Å": 2.56, "mean_Å": 2.71}, "Ta": {"count": 10, "shortest_Å": 2.73, "mean_Å": 3.19}}, "charge_e": 0.63, "volume_Å³": 15.5, "moment_μB": 0.0, "atoms_near": "Si 1.10 0.10 2.31; Si -2.36 -0.31 0.98; Ta -0.43 -1.07 -2.47; Ta 0.43 2.47 1.11; Si -2.27 0.27 -1.52; Si 0.39 -2.69 -0.60; Ta 2.38 -0.95 -1.23; Si 1.95 1.68 -1.27; Ta -0.58 -2.30 1.81; Ta -0.50 2.29 -2.08; Ta -2.26 2.20 0.17; Ta 3.08 1.19 1.01; Ta -2.53 -2.49 -0.42"}, "host_atoms_displaced_over_1_Å_at_the_start": {"Si": 1, "Ta": 1}, "rise_in_the_cell's_pressure_on_insertion_GPa": 2.57, "estimated_change_at_a_relaxed_volume_eV": {"solution_energy": -0.17, "barrier": -0.01}, "at_the_top": {"neighbours": {"Si": {"count": 2, "shortest_Å": 2.5, "mean_Å": 2.52}, "Ta": {"count": 9, "shortest_Å": 2.52, "mean_Å": 3.01}}, "charge_e": 0.14, "volume_Å³": 16.4, "moment_μB": 0.0, "atoms_near": "Si -1.24 -0.78 -2.02; Ta -2.42 -0.61 0.40; Ta 2.33 0.68 0.69; Si 0.18 2.37 0.87; Ta 0.79 1.52 -2.11; Ta -0.25 0.54 2.65; Ta 0.41 -2.65 -0.58; Ta 1.41 -2.08 2.08; Ta 1.92 -1.01 -2.44; Si 2.78 -1.84 0.01"}, "moving_most_across_the_top": "the guest", "at_the_end": {"neighbours": {"Si": {"count": 4, "shortest_Å": 2.56, "mean_Å": 2.87}, "Ta": {"count": 9, "shortest_Å": 2.64, "mean_Å": 2.9}}, "charge_e": 0.3, "volume_Å³": 16.1, "moment_μB": 0.0}, "jump_Å": 3.83, "neighbours_left_behind": 10, "other_atoms_that_moved_over_1_Å": ["Ta 1.3", "Si 1.2", "Si 1.2", "Ta 1.2", "Ta 1.0"], "band": [[0.0, 0.0], [0.1, 0.3], [0.6, 0.69], [1.1, 0.75], [1.5, 0.31], [1.6, 0.37], [2.2, 1.52], [2.9, 2.08], [3.6, 1.46], [3.8, 0.83], [3.8, 0.53]], "other_bands'_tops_eV": ["2.11", "2.48 (unfinished)", "3.03 (unfinished)", "3.04 (unfinished)"], "moved_with_spin": false, "rise_in_the_cell's_pressure_from_start_to_top_GPa": 0.1}}, {"cell": 2, "took_the_site_of_a_host_atom": "Si", "solution_energy_eV": {"r²SCAN": 1.24, "PBEsol": 1.27, "RPBE": 1.19}, "barrier_eV": {"r²SCAN": 1.57, "PBEsol": 1.55, "RPBE": 1.45}, "top_over_the_element_eV": {"r²SCAN": 2.8, "PBEsol": 2.82, "RPBE": 2.65}, "end_over_start_eV": {"r²SCAN": 0.78, "PBEsol": 0.76, "RPBE": 0.8}, "log10_of_the_hop's_rate_per_s": {"100 °C": {"r²SCAN": -8.3, "PBEsol": -8.0, "RPBE": -6.8, "spread": 1.5}, "400 °C": {"r²SCAN": 1.4, "PBEsol": 1.6, "RPBE": 2.3, "spread": 0.9}}, "in_r²SCAN": {"start's_distance_from_the_void_Å": 1.6, "at_the_start": {"neighbours": {"Si": {"count": 3, "shortest_Å": 2.67, "mean_Å": 2.76}, "Ta": {"count": 10, "shortest_Å": 2.62, "mean_Å": 3.04}}, "charge_e": 0.23, "volume_Å³": 17.2, "moment_μB": 0.0, "atoms_near": "Ta -2.20 1.09 0.90; Ta 1.64 -1.94 0.80; Si 1.01 2.39 -0.63; Si 0.69 -1.70 -1.96; Ta -1.50 -0.08 -2.38; Ta 1.27 0.88 -2.49; Si -2.68 -1.15 -0.36; Ta 0.27 0.12 2.95; Ta 2.70 1.13 0.83; Ta -1.50 -1.89 1.87; Ta 0.35 2.75 1.73; Ta -1.32 2.85 -1.34"}, "host_atoms_displaced_over_1_Å_at_the_start": {"Si": 1}, "rise_in_the_cell's_pressure_on_insertion_GPa": 2.28, "estimated_change_at_a_relaxed_volume_eV": {"solution_energy": -0.14, "barrier": -0.05}, "at_the_top": {"neighbours": {"Si": {"count": 4, "shortest_Å": 2.51, "mean_Å": 2.67}, "Ta": {"count": 9, "shortest_Å": 2.75, "mean_Å": 3.06}}, "charge_e": 0.39, "volume_Å³": 16.4, "moment_μB": 0.0, "atoms_near": "Si 0.59 1.70 1.75; Si 1.17 1.18 -1.91; Si -2.59 0.33 0.42; Ta -1.45 1.72 -1.59; Ta -1.62 -2.25 -0.04; Ta 1.97 -0.37 1.92; Ta -1.33 -0.30 2.63; Ta 1.48 -2.55 -0.53; Si 0.26 -2.32 1.89; Ta -0.41 -1.55 -2.68; Ta 1.01 3.18 -0.28; Ta 3.24 0.69 -0.47; Ta -1.76 2.54 1.52"}, "moving_most_across_the_top": "Si, 2.5 Å from the guest", "at_the_end": {"neighbours": {"Si": {"count": 3, "shortest_Å": 2.6, "mean_Å": 2.86}, "Ta": {"count": 10, "shortest_Å": 2.77, "mean_Å": 3.11}}, "charge_e": 0.2, "volume_Å³": 17.9, "moment_μB": 0.0}, "jump_Å": 2.12, "neighbours_left_behind": 6, "other_atoms_that_moved_over_1_Å": ["Si 3.2", "Si 2.8", "Ta 2.1"], "band": [[0.0, 0.0], [0.4, 0.79], [0.9, 1.38], [1.4, 0.7], [1.7, 0.56], [1.8, 0.75], [1.8, 1.29], [1.8, 1.54], [2.0, 1.16], [2.1, 1.03], [2.1, 0.79]], "other_bands'_tops_eV": ["2.60", "3.67 (unfinished)", "3.93 (unfinished)", "4.96 (unfinished)", "5.71 (unfinished)", "4.89 (unfinished)"], "moved_with_spin": false, "rise_in_the_cell's_pressure_from_start_to_top_GPa": 0.43}}, {"cell": 2, "took_the_site_of_a_host_atom": "Ta", "solution_energy_eV": {"r²SCAN": 1.82, "PBEsol": 1.86, "RPBE": 1.73}, "barrier_eV": {"r²SCAN": 1.38, "PBEsol": 1.3, "RPBE": 1.26}, "top_over_the_element_eV": {"r²SCAN": 3.2, "PBEsol": 3.16, "RPBE": 3.0}, "end_over_start_eV": {"r²SCAN": 0.82, "PBEsol": 0.71, "RPBE": 0.81}, "log10_of_the_hop's_rate_per_s": {"100 °C": {"r²SCAN": -5.8, "PBEsol": -4.6, "RPBE": -4.2, "spread": 1.6}, "400 °C": {"r²SCAN": 2.8, "PBEsol": 3.4, "RPBE": 3.7, "spread": 0.9}}, "host_settled_by_eV": {"r²SCAN": 0.15}, "in_r²SCAN": {"start's_distance_from_the_void_Å": 2.0, "at_the_start": {"neighbours": {"Si": {"count": 3, "shortest_Å": 2.58, "mean_Å": 2.7}, "Ta": {"count": 11, "shortest_Å": 2.71, "mean_Å": 3.12}}, "charge_e": 0.46, "volume_Å³": 17.0, "moment_μB": 0.0, "atoms_near": "Si 0.40 1.00 -2.34; Si -0.53 2.48 0.68; Ta -1.45 -1.38 1.83; Ta 1.22 1.06 2.36; Si 2.81 0.33 0.59; Ta 0.24 -1.85 -2.31; Ta -2.73 1.26 -0.08; Ta 1.77 2.43 -0.50; Ta 2.47 -0.33 -1.80; Ta 2.13 -2.17 0.60; Ta -2.46 -1.80 -0.96; Ta -1.44 1.20 2.78; Ta -2.16 0.47 -2.64; Ta -0.39 -3.50 -0.15"}, "host_atoms_displaced_over_1_Å_at_the_start": {"Si": 2, "Ta": 1}, "rise_in_the_cell's_pressure_on_insertion_GPa": 2.65, "estimated_change_at_a_relaxed_volume_eV": {"solution_energy": -0.18, "barrier": -0.01}, "at_the_top": {"neighbours": {"Si": {"count": 2, "shortest_Å": 2.44, "mean_Å": 2.47}, "Ta": {"count": 10, "shortest_Å": 2.5, "mean_Å": 3.03}}, "charge_e": 0.19, "volume_Å³": 16.7, "moment_μB": 0.0, "atoms_near": "Si 0.28 -0.01 -2.42; Si -0.05 1.71 1.81; Ta -0.16 -2.04 1.44; Ta -2.50 0.63 0.60; Ta 2.22 1.62 0.14; Ta 2.42 -1.13 -1.21; Ta -2.23 -0.42 -1.95; Ta 1.73 0.04 2.59; Ta 0.24 -2.62 -1.69; Ta -0.73 2.34 -1.94; Ta -1.20 -0.07 3.22"}, "moving_most_across_the_top": "Si, 2.4 Å from the guest", "at_the_end": {"neighbours": {"Si": {"count": 3, "shortest_Å": 2.38, "mean_Å": 2.53}, "Ta": {"count": 9, "shortest_Å": 2.53, "mean_Å": 2.96}}, "charge_e": 0.07, "volume_Å³": 16.2, "moment_μB": 0.0}, "jump_Å": 2.21, "neighbours_left_behind": 6, "other_atoms_that_moved_over_1_Å": ["Ta 2.1", "Si 1.2", "Si 1.2"], "band": [[0.0, 0.0], [0.2, 0.12], [0.3, 0.16], [0.4, 0.49], [0.6, 0.75], [0.8, 1.09], [1.1, 1.38], [1.5, 1.06], [1.7, 1.29], [2.0, 1.06], [2.2, 0.86]], "other_bands'_tops_eV": ["1.38", "2.11 (unfinished)", "2.92 (unfinished)", "3.05 (unfinished)"], "moved_with_spin": false, "rise_in_the_cell's_pressure_from_start_to_top_GPa": 0.09}}, {"cell": 3, "took_the_site_of_a_host_atom": "Ta", "solution_energy_eV": {"r²SCAN": 1.53, "PBEsol": 1.36, "RPBE": 1.43}, "barrier_eV": {"r²SCAN": 2.47, "PBEsol": 2.56, "RPBE": 2.44}, "top_over_the_element_eV": {"r²SCAN": 4.0, "PBEsol": 3.93, "RPBE": 3.87}, "end_over_start_eV": {"r²SCAN": 1.65, "PBEsol": 1.7, "RPBE": 1.58}, "log10_of_the_hop's_rate_per_s": {"100 °C": {"r²SCAN": -20.4, "PBEsol": -21.7, "RPBE": -20.1, "spread": 1.6}, "400 °C": {"r²SCAN": -5.3, "PBEsol": -6.0, "RPBE": -5.1, "spread": 0.9}}, "in_r²SCAN": {"start's_distance_from_the_void_Å": 2.3, "at_the_start": {"neighbours": {"Si": {"count": 2, "shortest_Å": 2.78, "mean_Å": 2.83}, "Ta": {"count": 11, "shortest_Å": 2.67, "mean_Å": 3.09}}, "charge_e": 0.19, "volume_Å³": 18.0, "moment_μB": 0.0, "atoms_near": "Ta -2.27 1.39 -0.18; Si 1.81 2.10 0.27; Ta -1.62 -2.05 -1.07; Ta 1.48 -2.41 -0.24; Ta 0.47 -1.04 -2.62; Si 0.51 -1.71 2.25; Ta 2.70 0.11 -1.03; Ta -0.06 1.90 2.20; Ta 2.13 0.21 2.23; Ta 0.75 2.09 -2.17; Ta -1.69 0.91 -2.94; Ta -2.45 0.84 2.40"}, "host_atoms_displaced_over_1_Å_at_the_start": {"Ta": 2}, "rise_in_the_cell's_pressure_on_insertion_GPa": 2.33, "estimated_change_at_a_relaxed_volume_eV": {"solution_energy": -0.14, "barrier": -0.09}, "at_the_top": {"neighbours": {"Si": {"count": 1, "shortest_Å": 2.96, "mean_Å": 2.96}, "Ta": {"count": 11, "shortest_Å": 2.55, "mean_Å": 3.03}}, "charge_e": -0.14, "volume_Å³": 18.7, "moment_μB": 0.0, "atoms_near": "Ta 1.65 1.51 -1.22; Ta -2.22 0.21 1.26; Ta 1.12 -1.85 -1.54; Ta 0.29 -0.04 2.75; Ta -1.22 -2.51 0.46; Si 2.24 1.28 1.44; Ta -1.27 0.72 -2.60; Ta -1.67 2.53 -0.65; Ta 0.17 2.82 1.72; Ta 3.24 -0.70 0.18; Si -3.26 0.42 -0.99; Ta 1.61 -2.87 1.04"}, "moving_most_across_the_top": "the guest", "at_the_end": {"neighbours": {"Si": {"count": 2, "shortest_Å": 2.49, "mean_Å": 2.76}, "Ta": {"count": 11, "shortest_Å": 2.72, "mean_Å": 3.01}}, "charge_e": -0.06, "volume_Å³": 17.8, "moment_μB": 0.0}, "jump_Å": 2.64, "neighbours_left_behind": 7, "other_atoms_that_moved_over_1_Å": ["Ta 2.6", "Ta 1.6", "Si 1.5", "Ta 1.1"], "band": [[0.0, 0.0], [0.1, 0.25], [0.4, 0.83], [0.5, 1.17], [1.0, 2.14], [1.5, 2.5], [1.8, 2.26], [2.0, 2.27], [2.5, 2.18], [2.7, 1.95], [2.6, 1.57]], "other_bands'_tops_eV": ["2.32 (to no well)"], "moved_with_spin": false, "rise_in_the_cell's_pressure_from_start_to_top_GPa": 0.67}}, {"cell": 3, "solution_energy_eV": {"r²SCAN": 1.16, "PBEsol": 1.1, "RPBE": 1.15}, "barrier_eV": {"r²SCAN": 1.27, "PBEsol": 1.26, "RPBE": 1.11}, "top_over_the_element_eV": {"r²SCAN": 2.44, "PBEsol": 2.36, "RPBE": 2.26}, "end_over_start_eV": {"r²SCAN": 1.08, "PBEsol": 1.09, "RPBE": 0.96}, "log10_of_the_hop's_rate_per_s": {"100 °C": {"r²SCAN": -4.3, "PBEsol": -4.1, "RPBE": -2.1, "spread": 2.2}, "400 °C": {"r²SCAN": 3.6, "PBEsol": 3.7, "RPBE": 4.8, "spread": 1.2}}, "in_r²SCAN": {"start's_distance_from_the_void_Å": 3.2, "at_the_start": {"neighbours": {"Si": {"count": 2, "shortest_Å": 2.68, "mean_Å": 2.69}, "Ta": {"count": 11, "shortest_Å": 2.61, "mean_Å": 3.01}}, "charge_e": 0.03, "volume_Å³": 17.1, "moment_μB": 0.0, "atoms_near": "Ta -1.08 1.49 -1.86; Ta -2.10 -1.56 -0.47; Si 1.16 0.29 -2.39; Ta 0.59 -1.63 2.04; Si -1.67 -0.60 2.05; Ta 2.05 1.79 -0.41; Ta -0.03 1.49 2.37; Ta 2.54 -1.13 -0.66; Ta -2.63 1.42 0.65; Ta 0.16 -3.27 -0.13; Ta 2.89 0.19 1.91; Ta -0.81 -1.34 -3.10; Ta -0.06 3.46 0.29"}, "host_atoms_displaced_over_1_Å_at_the_start": {"Si": 1, "Ta": 3}, "rise_in_the_cell's_pressure_on_insertion_GPa": 2.35, "estimated_change_at_a_relaxed_volume_eV": {"solution_energy": -0.14, "barrier": -0.06}, "at_the_top": {"neighbours": {"Si": {"count": 2, "shortest_Å": 2.65, "mean_Å": 2.67}, "Ta": {"count": 11, "shortest_Å": 2.64, "mean_Å": 3.12}}, "charge_e": 0.12, "volume_Å³": 18.0, "moment_μB": 0.0, "atoms_near": "Ta -1.37 -1.23 -1.89; Si -0.41 2.23 -1.37; Si 1.09 -2.25 -0.98; Ta 2.69 -0.16 0.25; Ta -2.23 -0.32 1.54; Ta 1.38 2.20 1.10; Ta 0.60 -0.15 2.87; Ta -2.76 1.02 -1.30; Ta -1.18 -3.07 0.31; Ta -1.78 2.68 0.79; Ta 2.04 1.64 -2.09"}, "moving_most_across_the_top": "the guest", "at_the_end": {"neighbours": {"Si": {"count": 2, "shortest_Å": 2.55, "mean_Å": 2.61}, "Ta": {"count": 11, "shortest_Å": 2.54, "mean_Å": 3.09}}, "charge_e": 0.17, "volume_Å³": 17.4, "moment_μB": 0.0}, "jump_Å": 2.25, "neighbours_left_behind": 6, "other_atoms_that_moved_over_1_Å": ["Ta 1.8", "Si 1.4", "Si 1.4", "Ta 1.4", "Si 1.3", "Ta 1.0"], "band": [[0.0, 0.0], [0.1, 0.23], [0.1, 0.44], [0.2, 0.37], [0.3, 0.36], [0.6, 0.39], [1.2, 0.84], [1.6, 0.91], [1.7, 0.99], [2.0], [2.2, 1.05]], "other_bands'_tops_eV": ["1.55 (unfinished)", "1.65 (unfinished)", "1.67 (unfinished)", "3.34 (unfinished)"], "moved_with_spin": false, "rise_in_the_cell's_pressure_from_start_to_top_GPa": 0.49}}], "run_times": ["a search for paths on the learned potential PET-MAD-S 1.6 (101 atoms): 3,277 s on 16 vCPUs (AMD EPYC).", "r²SCAN relaxations and elastic bands in our DFT code, for a guest in a void, 7 runs (101 atoms): 1,820 to 4,979 s each on 16 vCPUs (AMD EPYC, AMD EPYC 9755, Intel Xeon, Intel Xeon 6975P-C).", "searches for saddles and their ends with a learned potential, and not DFT, 6 runs (101 atoms): 28 to 93 s each on one shared H100.", "r²SCAN relaxations and elastic bands in our DFT code, for a guest in a void, 5 runs (101 atoms): 40 to 79 s each on one H100.", "searches for lower electronic states, and single points in r²SCAN, PBEsol and RPBE, in our DFT code, 8 runs (100 to 101 atoms): 50 to 165 s each on one H100.", "r²SCAN relaxation of an element's crystal in our DFT code (1 atoms): 11 s on 8 vCPUs (AMD EPYC).", "PBEsol relaxation of an element's crystal in our DFT code (1 atoms): 8 s on 8 vCPUs (AMD EPYC).", "RPBE relaxation of an element's crystal in our DFT code (1 atoms): 9 s on 8 vCPUs (AMD EPYC).", "searches for lower electronic states, and single points in r²SCAN, PBEsol and RPBE, in our DFT code, 2 runs (100 atoms): 44 to 47 s each on one H200."]}